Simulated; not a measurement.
{"formula": "C18H38N4O7", "space_group": "C2", "property": "band gap", "method": {"name": "HSE06, without phonons or spin–orbit coupling, but for the values that name the coupling", "program": "dft", "known_error": "In our tests on crystals of molecules or rare-gas atoms, HSE06's gap was 2 to 4.6 eV narrower than our G₀W₀'s and 3.8 narrower than one measured band gap, though 0.3 above one edge of absorption."}, "notes": ["HSE06's band edges were sought on its k-mesh, at points where the ground state's bands lie at or near their edges, and where its own levels pointed to a narrower gap. So a place that symmetry doesn't fix is usually taken from those bands, and is only rough.", "Coordinates of k are in the reciprocal axes of the conventional cell."], "structure": {"cell": {"a": 31.916, "b": 6.183, "c": 5.53, "beta": 92.79}, "sites": [["C", "4c", 0.0416, 0, 0.794], ["C", "4c", 0.0782, 0.1434, 0.7308], ["C", "4c", 0.0986, 0.0655, 0.5026], ["C", "4c", 0.1016, 0.6802, 0.1697], ["C", "4c", 0.1379, 0.7708, 0.3324], ["C", "4c", 0.1665, 0.5887, 0.4325], ["C", "4c", 0.1848, 0.4352, 0.2484], ["C", "4c", 0.2099, 0.2588, 0.3835], ["C", "4c", 0.2125, 0.5522, 0.0737], ["H", "4c", 0.022, 0.5682, 0.082], ["H", "4c", 0.0147, 0.0251, 0.6674], ["H", "4c", 0.0327, 0.0383, 0.9765], ["H", "4c", 0.0346, 0.3923, 0.7625], ["H", "4c", 0.0505, 0.8306, 0.7883], ["H", "4c", 0.0631, 0.4085, 0.5087], ["H", "4c", 0.0833, 0.481, 0.7888], ["H", "4c", 0.1012, 0.1444, 0.8839], ["H", "4c", 0.1232, 0.8149, 0.6999], ["H", "4c", 0.1489, 0.4939, 0.5608], ["H", "4c", 0.1556, 0.8798, 0.2197], ["H", "4c", 0.1587, 0.3586, 0.1446], ["H", "4c", 0.1923, 0.6649, 0.5394], ["H", "4c", 0.1907, 0.1715, 0.5103], ["H", "4c", 0.1958, 0.6815, 0.9759], ["H", "4c", 0.2222, 0.1415, 0.2574], ["H", "4c", 0.2239, 0.4396, 0.9396], ["H", "4c", 0.2366, 0.3297, 0.4866], ["H", "4c", 0.2399, 0.6217, 0.1717], ["O", "2a", 0, 0.4785, 0], ["O", "4c", 0.0667, 0.6478, 0.2559], ["O", "4c", 0.0919, 0.1574, 0.3069], ["O", "4c", 0.1112, 0.641, 0.9541], ["N", "4c", 0.0636, 0.3692, 0.6904], ["N", "4c", 0.1231, 0.8912, 0.5359]], "relaxed_in": "r²SCAN+rVV10", "starting_structure": "a measured one from the Crystallography Open Database"}, "values": {"band_gap_eV": 6.36, "gap_type": "indirect", "valence_top_at": "zone-boundary point k = (0.5, 0.5, 0)", "conduction_bottom_at": "near k = (0.38, 0, −0.42)", "least_direct_gap_eV": 6.49, "least_direct_gap_at": "near k = (0.57, 0.02, −0.36)", "band_gap_with_spin_orbit_eV": 6.35}, "ground_state": {"method": "r²SCAN+rVV10", "program": "dft", "energy_above_hull_meV_per_atom": 85, "band_gap_eV": 5.18, "magnetic_order": "none"}, "notes_on_the_results": {"notes": ["The gap with spin–orbit coupling is HSE06's, less the 0.01 eV that the coupling takes from the gap in r²SCAN on this structure.", "The remaining notes are on the crystal's structure and ground state.", "Its volume ends 7% smaller than in the measured structure from which it began. The calculation leaves out thermal and zero-point expansion."]}, "run_times": {"this_property": ["HSE06 single point with band energies (67 atoms, 12 k-points, bands at 6 k-points): 39 s on 16 vCPUs (Intel Xeon).", "r²SCAN single point, 2 runs (67 atoms): 14 s (20 k-points) and 27 s (72 k-points) on 16 vCPUs (Intel Xeon).", "r²SCAN single point with band energies, 3 runs (67 atoms, 20 k-points): from 19 s (bands at 45 k-points) to 48 s (bands at 47 k-points) on 16 vCPUs, summing to 86 s.", "r²SCAN+SOC single point with band energies (67 atoms, 20 k-points, with a search for the band edges over many further k-points): 1.7 min on 16 vCPUs (Intel Xeon).", "Together these used 71 vCPU-minutes.", "Of these, the runs added for a study of the band edges with spin–orbit coupling (methods run: r²SCAN, r²SCAN+SOC) used 61 vCPU-minutes.", "A calculation may also rest on runs that weren't added for it."]}}